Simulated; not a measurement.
{"formula": "V4W3Mo4", "space_group": "C2/m", "property": "electric field gradients and quadrupole couplings", "method": {"name": "r²SCAN", "program": "dft", "known_error": "In our tests on 74 crystals, 83 quadrupole couplings of various elements lay typically 10% from the measured ones, and within 25% four times in five, though small ones can be far off."}, "notes": ["The gradients are for atoms at rest. Vzz is the tensor's principal value of largest size. A coupling is the size of eQVzz/h, for the isotope's tabulated quadrupole moment Q (Stone, IAEA, INDC(NDS)-0833, 2021). A site's number counts its element's sites in the structure's order.", "Spin–orbit coupling is left out, which can move the gradients at and beside W. In our tests it moved some heavy elements' by next to nothing, and Bi's in Bi₂Se₃ by over half.", "We haven't compared a gradient at W1 and W2 with measurement, so the known error doesn't cover it."], "caution": "Some of these results are doubtful; see the notes after them.", "values": {"sites": {"V1": {"Vzz_1e21_V_per_m2": 0.53, "asymmetry": 0.96, "Vzz_axis": "at 88° to its shortest bond (to Mo)", "isotope": "51V", "quadrupole_coupling_size_MHz": 0.664, "highest_NQR_line_MHz": 0.128}, "V2": {"Vzz_1e21_V_per_m2": 0.53, "asymmetry": 0.18, "Vzz_axis": "towards a neighbouring V", "isotope": "51V", "quadrupole_coupling_size_MHz": 0.661, "highest_NQR_line_MHz": 0.141}, "W1": {"Vzz_1e21_V_per_m2": -5.78, "asymmetry": 0.02}, "W2": {"Vzz_1e21_V_per_m2": -4.48, "asymmetry": 0.03}, "Mo1": {"Vzz_1e21_V_per_m2": null}, "Mo2": {"Vzz_1e21_V_per_m2": -0.87, "asymmetry": 0.89, "isotope": "95Mo", "quadrupole_coupling_size_MHz": 0.461, "highest_NQR_line_MHz": 0.124}}}, "structure": {"cell": {"a": 27.784, "b": 4.354, "c": 2.701, "beta": 93.78}, "sites": [["V", "4i", 0.1819, 0, 0.4601], ["V", "4i", 0.4556, 0, 0.6334], ["W", "2a", 0, 0, 0], ["W", "4i", 0.3637, 0, 0.914], ["Mo", "4i", 0.0909, 0, 0.7262], ["Mo", "4i", 0.2729, 0, 0.1802]], "relaxed_in": "r²SCAN", "starting_structure": "a calculated one from the Alexandria database"}, "ground_state": {"method": "r²SCAN", "program": "dft", "energy_above_hull_meV_per_atom": 15, "magnetic_order": "none"}, "notes_on_the_results": {"notes": ["In 10²¹ V/m², Vzz comes out as −0.31 (asymmetry 0.39) at Mo1. That isn't given as a value, since it changes much with the k-points.", "At V1, a coarser mesh of k-points changes the gradient by 15%.", "At V2, a coarser mesh of k-points changes the gradient by 10%.", "By Löwdin's projections, V1's d orbitals hold 3.90 electrons, and dxy + dx²−y² − (dxz + dyz)/2 − dz² is +0.01, with z along the axis of Vzz; V2's d orbitals hold 3.92 electrons, and dxy + dx²−y² − (dxz + dyz)/2 − dz² is 0.00, with z along the axis of Vzz. These counts move charge from anions to cations, so they compare only between sites with like neighbours, and to about 0.03 electron. A positive imbalance makes Vzz more positive, but uneven p orbitals, which aren't counted, often outweigh it.", "At W1, W2 and Mo2, a coarser mesh of k-points may change the gradient by up to a quarter, or by 0.04 × 10²¹ V/m² where it is small.", "Where the asymmetry is near 1, Vzz's sign and axis say little."]}, "run_times": {"this_property": ["r²SCAN single point with electric field gradients, 2 runs (11 atoms): 13 s (560 k-points) and 26 s (1,216 k-points) on 16 vCPUs (AMD EPYC).", "r²SCAN single point (11 atoms, 560 k-points): 19 s on 16 vCPUs (AMD EPYC).", "Together these used 15 vCPU-minutes."]}}